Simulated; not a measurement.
{"formula": "CaTiO3", "space_group": "Imma", "property": "band gap under pressure", "method": {"name": "r²SCAN, from cells of slightly less and more volume with the shape and atoms relaxed, at 0 K", "program": "dft", "known_error": "In our tests of r²SCAN on nine mostly stiff crystals without moments, the gap's dE/d ln V was on average 1.0 eV from the measured one and its dE/dP 7 meV per GPa, though a soft crystal's error per GPa can be many times that."}, "notes": ["The remaining notes are on the crystal's structure and ground state.", "The gap in r²SCAN is typically 20 to 30% too narrow, by our tests."], "values": {"gap_slope_with_pressure_meV_per_GPa": 14.3, "gap_slope_with_log_volume_eV": -2.75, "least_direct_gap_slope_with_log_volume_eV": -2.92, "hydrostatic_bulk_modulus_GPa": 192}, "measured": ["Measured on CaTiO3 (Pnma): bulk modulus 175 GPa (ultrasonic interferometry).", "Measured on CaTiO3 (Pnma): bulk modulus 167.1 GPa (polycrystal, pulse-echo ultrasonics).", "Measured on CaTiO3 (perovskite, Pnma): bulk modulus 177 GPa (adiabatic)."], "structure": {"cell": {"a": 5.422, "b": 7.601, "c": 5.431}, "sites": [["Ca", "4e", 0, 0.25, 0.4881], ["Ti", "4a", 0, 0, 0], ["O", "4e", 0, 0.25, 0.9159], ["O", "8g", 0.25, 0.0456, 0.25]], "relaxed_in": "r²SCAN", "starting_structure": "a calculated one from the Materials Project"}, "ground_state": {"method": "r²SCAN", "program": "dft", "energy_above_hull_meV_per_atom": 12, "band_gap_eV": 2.64, "magnetic_order": "none"}, "notes_on_the_results": {"notes": ["With 2% less and more volume (steps of 0.02 in ln V), and the shape and atoms relaxed, the pressure changes by +4.00 and −3.68 GPa, which is a bulk modulus of 192 GPa. Each 1% of volume changes a by 0.36%, b by 0.37% and c by 0.26%.", "The r²SCAN gap changes by +55 meV when squeezed and by −55 meV when stretched, so dE/d ln V is −2.75 eV and dE/dP is 14.3 meV per GPa.", "The least direct gap changes by +58 meV when squeezed and by −59 meV when stretched, so its dE/d ln V is −2.92 eV and its dE/dP is 15.2 meV per GPa.", "The remaining notes are on the crystal's structure and ground state.", "The crystal lies 12 meV per atom above another structure of this formula, a measured one (COD 1567488) in space group Pnma."]}, "run_times": {"this_property": ["r²SCAN relaxation in a fixed cell, 6 runs (10 atoms, 7×7×7 k-mesh): from 6 s (2 steps) to 10 s (3 steps) on 16 vCPUs (AMD EPYC), summing to 48 s.", "r²SCAN single point with band energies, 3 runs (10 atoms, 72 k-points): from 9 s (bands at 56 k-points) to 9 s (bands at 59 k-points) on 4 vCPUs (AMD EPYC), summing to 27 s.", "Together these used 15 vCPU-minutes."]}}